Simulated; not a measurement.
{"series": "MoF5* + B* → MoF4* + BF* on Mo(110)", "what_changes": "the layer that covers the face", "about": "These values are gathered from the members' own records, and the series may have further members that aren't given here. A pair of members is compared in the methods that have both. The methods disagree on it if two put it in opposite orders, each by more than any stated margin, and it's otherwise too close to tell if one is within that margin. Signs are counted likewise. A percentage is null where the mean size is within the margin. Agreement between methods doesn't show that they're right.", "quantities": [{"quantity": "the top above the reactants, in eV", "methods_and_checks": ["Plane-wave PAW DFT. rev-vdW-DF2 made the structures and vibrations, from starts that learned potentials proposed, and r²SCAN+rVV10, optB88-vdW and RPBE are single points on those structures. optB88-vdW is close kin to rev-vdW-DF2, so their agreement shows little. RPBE has no dispersion, so it binds large fragments too weakly, to the slab and to each other. A star marks what is adsorbed. Energies are electronic, with no zero-point energy unless they say so. PET-MAD ran with D3 dispersion. A covered cell keeps its whole layer, and no barrier to getting through that is counted. Against 15 barriers of small molecules on Ru, Rh, Ir and NiAl, derived from measurements (three are those of functionals that match molecular beams, one of them RPBE), the mean absolute error was 0.41 eV (46% of the mean size) in rev-vdW-DF2, 0.50 (55%) in r²SCAN+rVV10, 0.35 (39%) in optB88-vdW and 0.16 (18%) in RPBE. On average rev-vdW-DF2 put the 7 from the gas 0.56 eV (77%) too low, the 5 splittings on the surface 0.29 eV (31%) too low and the 3 recombinations 0.28 eV (22%) too high. In rev-vdW-DF2, 29 differences between them of over 0.2 eV (0.87 on average) were 58% off, and 86% had the right sign. So rev-vdW-DF2 missed our pass mark (0.2 eV and 25%, with differences under 50% off and 85% right in sign). RPBE met it. Trends between faces are barely tested. No measured case had a halogen, a precursor or a large ligand, or was on Mo or a silicide. That check is of clean faces. Among spectators only two values were checked, water's binding among O on Ru and CO's barrier to burning among O on Rh (with 0.44 of a layer, against the measured 0.5), and the mean absolute error was 0.18 eV (20% of the mean size) in rev-vdW-DF2, 0.33 (37%) in r²SCAN+rVV10, 0.18 (21%) in optB88-vdW and 0.27 (30%) in RPBE. These are too few for a pass."], "members": [{"member": "none", "rev-vdW-DF2": 1.15, "r²SCAN+rVV10": 1.26, "optB88-vdW": 1.15, "RPBE": 1.18}, {"member": "B*, 26 in the cell, or 23.2 a nm²", "note": "On the lowest proposed path DFT couldn't converge this step's saddle, so the barrier is only an estimate, which may be too high or too low. Its own record lists doubts.", "rev-vdW-DF2": 1.41, "r²SCAN+rVV10": 1.72, "optB88-vdW": 1.34, "RPBE": 1.42}], "agreement": {"margin": 0.05, "all methods but RPBE": {"on_each_member's_sign": {"agree": 2, "disagree": 0}, "on_each_pair's_order": {"agree": 1, "disagree": 0}}, "all methods": {"on_each_member's_sign": {"agree": 2, "disagree": 0}, "on_each_pair's_order": {"agree": 1, "disagree": 0}}, "r²SCAN+rVV10 against rev-vdW-DF2": {"on_each_member's_sign": {"agree": 2, "disagree": 0}, "on_each_pair's_order": {"agree": 1, "disagree": 0}, "mean_difference": 0.21, "mean_absolute_difference_as_percent_of_the_mean_size": 16.4, "mean_absolute_difference_in_changes_between_members_as_percent_of_their_mean_size": 76.9}, "optB88-vdW against rev-vdW-DF2": {"on_each_member's_sign": {"agree": 2, "disagree": 0}, "on_each_pair's_order": {"agree": 1, "disagree": 0}, "mean_difference": -0.035, "mean_absolute_difference_as_percent_of_the_mean_size": 2.7, "mean_absolute_difference_in_changes_between_members_as_percent_of_their_mean_size": 26.9}, "RPBE against rev-vdW-DF2": {"on_each_member's_sign": {"agree": 2, "disagree": 0}, "on_each_pair's_order": {"agree": 1, "disagree": 0}, "mean_difference": 0.02, "mean_absolute_difference_as_percent_of_the_mean_size": 1.6, "mean_absolute_difference_in_changes_between_members_as_percent_of_their_mean_size": 7.7}}}]}